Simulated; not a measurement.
{"formula": "Pa(SO4)2F", "space_group": "P-3m1", "property": "orbital make-up of the electronic states", "method": {"name": "r²SCAN, with Löwdin's projections of the states", "program": "our DFT code", "known_error": "In our tests on 61 crystals, our DFT code and VASP agreed within 0.05 eV on a centre and 1 point on a share nine times in ten, but another choice of orbitals often changes a share by 10 to 60% of itself, and typically moves a centre by 0.1 eV, or by 0.3 for an early metal's d and 0.7 for a metal's p."}, "notes": ["Our DFT code projects the states on free atoms' orbitals, made orthogonal by Löwdin's method, and our own script averages over energy, so counts and shares are approximate.", "A shell's centre is the mean energy of the middle 80% of its filled states, over all its element's atoms, and its marks are the means around their 10% and 90% points. Its count includes its share of the bonds, so a formally empty shell has one too.", "What a shell has below the lowest energy that is counted, as in the 2s bands of N, O and F, is left out, so its count can be short.", "Energies are from the valence-band top, and states are counted down to −12 eV. A shell may have gaps between its marks, so its centre is a mean and needn't be a level. Weight in a distant band can pull a mark far out, and the centre too.", "In reality the 5f states of Pa are much changed by spin–orbit coupling and by correlation, which are left out, so their figures are only a rough guide.", "The shares of the highest filled and the lowest empty state are means over any states that are degenerate with them. Those within 0.3 eV can differ, since a flatter band nearby can outweigh that state.", "The rest of the states lies in shells that aren't named, such as most elements' outer s, or in no orbital, as between the atoms. Most metals' empty p shells aren't projected on, so their neighbours' counts and shares take in part of that weight.", "The d shell of Pa is wide enough to take in part of the neighbours' states, so its weight in the filled states can be too high.", "The remaining notes are on the crystal's structure and ground state.", "Few compounds of Pa have been made, so a missing competing phase is likelier than usual.", "Where empty 5f levels set the gap, that in r²SCAN can be far narrower than a hybrid functional's, and we haven't tested it against measurement.", "With spin–orbit coupling a gap in r²SCAN is usually too narrow, so it needn't be nearer the real one than the gap without."], "values": {"filled_shells": {"Pa 6d": {"electrons_per_atom": 1.5, "centre_eV": -5.53, "lower_mark_eV": -9.5, "upper_mark_eV": -1.9}, "Pa 5f": {"electrons_per_atom": 1.4, "centre_eV": -3.13, "lower_mark_eV": -6.8, "upper_mark_eV": -0.6}, "S 3p": {"electrons_per_atom": 1.2, "centre_eV": -6.17, "lower_mark_eV": -7.8, "upper_mark_eV": -2.9}, "O 2p": {"electrons_per_atom": 4.7, "centre_eV": -2.91, "lower_mark_eV": -7.1, "upper_mark_eV": -0.3}, "F 2p": {"electrons_per_atom": 5.4, "centre_eV": -3.27, "lower_mark_eV": -4.8, "upper_mark_eV": -1.9}}, "shares_within_0.3_eV_of_the_valence_band_top_percent": {"O 2p": 95, "F 2p": 2, "Pa 5f": 1, "the rest": 1}, "shares_within_0.3_eV_of_the_conduction_band_bottom_percent": {"Pa 5f": 91, "O 2p": 5, "F 2p": 1, "S 3p": 1, "the rest": 3}, "shares_of_the_highest_filled_state_percent": {"O 2p": 96, "F 2p": 3, "the rest": 1}, "shares_of_the_lowest_empty_state_percent": {"Pa 5f": 94, "O 2p": 3, "S 3p": 1, "the rest": 2}}, "structure": {"cell": {"a": 6.013, "c": 4.656}, "sites": [["Pa", "1a", 0, 0, 0], ["S", "2d", "1/3", "2/3", 0.2924], ["O", "2d", "1/3", "2/3", 0.5989], ["O", "6i", 0.2009, 0.7991, 0.1731], ["F", "1b", 0, 0, 0.5]], "relaxed_in": "r²SCAN", "starting_structure": "a calculated one from the Alexandria database"}, "ground_state": {"method": "r²SCAN", "program": "our DFT code", "energy_above_hull_meV_per_atom": 0, "magnetic_order": "none"}, "run_times": {"this_property": ["Our DFT code, r²SCAN single point with density of states (12 atoms, 150 k-points, 1,452-point k-mesh for the density of states): 13 s on 16 vCPUs (Intel Xeon)."]}}